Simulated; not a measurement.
{"formula": "YCo2Si2", "space_group": "I4/mmm", "property": "orbital make-up of the electronic states", "method": {"name": "r²SCAN, with Löwdin's projections of the states", "program": "our DFT code", "known_error": "In our tests on 61 crystals, our DFT code and VASP agreed within 0.05 eV on a centre and 1 point on a share nine times in ten, but another choice of orbitals often changes a share by 10 to 60% of itself, and typically moves a centre by 0.1 eV, or by 0.3 for an early metal's d and 0.7 for a metal's p."}, "notes": ["Our DFT code projects the states on free atoms' orbitals, made orthogonal by Löwdin's method, and our own script averages over energy, so counts and shares are approximate.", "A shell's centre is the mean energy of the middle 80% of its filled states, over all its element's atoms, and its marks are the means around their 10% and 90% points. Its count includes its share of the bonds, so a formally empty shell has one too.", "Energies are from the Fermi level, and states are counted down to −12 eV, or −17 for Y 4d and Si 3p. A shell may have gaps between its marks, so its centre is a mean and needn't be a level. Weight in a distant band can pull a mark far out, and the centre too.", "Densities of states are of both spins, and are converged to about 5%, except beside narrow peaks and in dips. Those at the Fermi level are averaged over about 0.1 eV, so beside a steep edge they take in its tail.", "The rest of the states lies in shells that aren't named, such as most elements' outer s, or in no orbital, as between the atoms. Most metals' empty p shells aren't projected on, so their neighbours' counts and shares take in part of that weight.", "The d shell of Y is wide enough to take in part of the neighbours' states, so its weight in the filled states and at the Fermi level can be too high."], "structure": {"cell": {"a": 3.851, "c": 9.734}, "sites": [["Y", "2a", 0, 0, 0], ["Co", "4d", 0, 0.5, 0.25], ["Si", "4e", 0, 0, 0.3703]], "relaxed_in": "r²SCAN", "starting_structure": "a calculated one from the Materials Project"}, "values": {"filled_shells": {"Y 4d": {"electrons_per_atom": 2.3, "centre_eV": -3.07, "lower_mark_eV": -8.3, "upper_mark_eV": -0.5}, "Co 3d": {"electrons_per_atom": 8.0, "centre_eV": -2.18, "lower_mark_eV": -4.0, "upper_mark_eV": -1.0}, "Si 3p": {"electrons_per_atom": 3.0, "centre_eV": -3.78, "lower_mark_eV": -6.4, "upper_mark_eV": -1.6}}, "states_at_the_fermi_level_per_eV_per_atom": 0.42, "mean_states_per_eV_per_atom_in_ranges_from_the_fermi_level": {"−1.5 to 0 eV": 0.76, "−0.3 to 0 eV": 0.36, "0 to 0.3 eV": 0.56, "0 to 1.5 eV": 0.55}, "shares_at_the_fermi_level_percent": {"Co 3d": 54, "Y 4d": 21, "Si 3p": 16, "the rest": 9}, "states_at_the_fermi_level_per_eV_per_atom_of_its_element": {"Y 4d": 0.44, "Co 3d": 0.57, "Si 3p": 0.17}}, "ground_state": {"method": "r²SCAN", "program": "our DFT code", "energy_above_hull_meV_per_atom": 0, "magnetic_order": "none"}, "notes_on_the_results": {"notes": ["Within 1.5 eV of the Fermi level the density of states, per eV and atom and averaged over about 0.1 eV, is highest (1.74) at the lower end of that range. Within 1.5 eV of the Fermi level it is lowest (0.24) at the upper end of that range."]}, "run_times": {"this_property": ["Our DFT code, r²SCAN single point with density of states (5 atoms, 10×10×10 k-mesh, 18×18×18 k-mesh for the density of states): 27 s on 4 vCPUs (Intel Xeon)."]}}